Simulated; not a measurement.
{"formula": "BaLu2O4", "space_group": "Cmcm", "property": "phonon spectrum", "method": {"name": "harmonic phonons by finite displacements in r²SCAN", "program": "The DFT code for the forces and phonopy 4.13 for the interpolation, with our own scripts for the force constants and sums", "known_error": "In our tests of r²SCAN on insulators without moments, the highest optical frequency at Γ, without any longitudinal shift, was typically 1.3% from the measured one (91 crystals) and the entropy at 298 K 1.2% (62), with nine in ten within about 6 and 4%, but one soft polar mode was 30% too low."}, "notes": ["The force constants are from frozen waves at 6 distinct wavevectors, on a superlattice that is at least 6 Å across.", "The LO–TO splitting is from Born charges and ε∞ found by perturbation theory with r²SCAN.", "The optical frequencies at Γ are without the shift of the longitudinal modes.", "On a superlattice under 10 Å across the displacements may be off by 5% or more, since it has few of the long waves on which they rest.", "The sums over the modes are given whether or not the crystal survives to each temperature, and leave out anharmonicity and thermal expansion.", "An instability between the calculated wavevectors could be missed, as could a weak one to a uniform strain.", "The Debye temperature is that of a Debye spectrum with the same mean frequency, and can lie far from the usual one, which rests on the sound waves.", "The dispersion's lines are in the reciprocal axes of the conventional cell, and run from Γ up to the wave that doubles the primitive cell. A point with * is interpolated, which is least sure for the lowest branches, and can make a real mode imaginary. At ζ = 0 the longitudinal modes have their shift for that direction. On a superlattice under 10 Å across, a low mode with * can be off by half or more, as one was in our test of HfVGe.", "Wavevectors q are in the reciprocal axes of the conventional cell. After ≡ comes the shortest equivalent one.", "The remaining notes are on the crystal's structure and ground state.", "The gap in r²SCAN is typically 20 to 30% too narrow, by our tests."], "caution": "The crystal's structure or ground state is in some doubt; see the notes after the results.", "values": {"has_imaginary_modes": false, "highest_frequency_cm-1": 607, "optical_frequencies_at_gamma_cm-1": [47, 71, 72, 78, 81, 82, 98, 120, 124, 132, 135, 146, 160, 186, 198, 205, 208, 249, 250, 257, 258, 272, 300, 323, 326, 366, 369, 371, 378, 410, 412, 413, 425, 428, 478, 483, 534, 568, 599], "highest_longitudinal_frequency_at_gamma_cm-1": 607, "frequencies_at_zone_boundary_cm-1": {"q = (0, 0, 1/2)": [32, 32, 44, 44, 72, 72, 75, 75, 82, 82, 118, 118, 137, 137, 157, 157, 197, 197, 203, 203, 254, 254, 255, 255, 287, 287, 349, 349, 370, 370, 392, 392, 413, 413, 422, 422, 480, 480, 527, 527, 603, 603], "q = (1, 0, 0) ≡ (0, 1, 0)": [46, 47, 67, 70, 74, 77, 79, 80, 81, 87, 91, 97, 136, 137, 164, 171, 172, 181, 229, 238, 247, 254, 257, 263, 289, 312, 315, 333, 348, 350, 391, 415, 417, 418, 427, 435, 478, 492, 519, 548, 575, 584], "q = (1, 0, 1/2) ≡ (0, 1, 1/2)": [46, 46, 66, 66, 73, 73, 81, 81, 85, 85, 92, 92, 149, 149, 155, 155, 180, 180, 232, 232, 251, 251, 253, 253, 296, 296, 334, 334, 349, 349, 406, 406, 417, 417, 427, 427, 485, 485, 528, 528, 585, 585], "q = (1/2, 1/2, 0)": [77, 79, 85, 89, 102, 109, 118, 119, 120, 129, 131, 145, 164, 167, 170, 173, 196, 206, 242, 257, 279, 302, 309, 319, 326, 342, 346, 355, 360, 363, 366, 369, 379, 394, 398, 405, 435, 442, 511, 536, 539, 564], "q = (1/2, 1/2, 1/2)": [77, 77, 88, 88, 105, 105, 118, 118, 123, 123, 140, 140, 167, 167, 172, 172, 200, 200, 250, 250, 288, 288, 316, 316, 334, 334, 352, 352, 358, 358, 370, 370, 388, 388, 399, 399, 440, 440, 517, 517, 557, 557]}, "dispersion_cm-1": {"(ζ, 0, 0)": {"ζ = 0": [0, 0, 0, 47, 71, 72, 77, 82, 82, 98, 120, 124, 132, 135, 146, 160, 186, 205, 208, 249, 250, 257, 258, 272, 300, 323, 326, 335, 366, 369, 378, 410, 412, 413, 425, 428, 477, 483, 534, 539, 568, 599], "ζ = 1/2*": [74, 75, 89, 90, 108, 108, 110, 118, 128, 131, 133, 142, 151, 164, 169, 194, 195, 197, 242, 257, 287, 305, 305, 319, 333, 340, 344, 353, 356, 358, 364, 370, 379, 393, 394, 407, 436, 441, 515, 535, 539, 565], "ζ = 1": [46, 47, 67, 70, 74, 77, 79, 80, 81, 87, 91, 97, 136, 137, 164, 171, 172, 181, 229, 238, 247, 254, 257, 263, 289, 312, 315, 333, 348, 350, 391, 415, 417, 418, 427, 435, 478, 492, 519, 548, 575, 584]}, "(0, ζ, 0)": {"ζ = 0": [0, 0, 0, 47, 71, 72, 77, 81, 82, 98, 120, 124, 132, 135, 149, 160, 186, 198, 205, 208, 249, 250, 258, 270, 300, 323, 326, 366, 369, 371, 378, 410, 412, 413, 425, 428, 472, 483, 514, 550, 568, 599], "ζ = 1/2*": [35, 47, 47, 64, 70, 74, 75, 79, 79, 86, 107, 115, 116, 150, 151, 171, 180, 192, 212, 222, 249, 257, 268, 269, 305, 305, 319, 334, 359, 361, 382, 415, 416, 421, 423, 432, 475, 489, 517, 549, 571, 592], "ζ = 1": [46, 47, 67, 70, 74, 77, 79, 80, 81, 87, 91, 97, 136, 137, 164, 171, 172, 181, 229, 238, 247, 254, 257, 263, 289, 312, 315, 333, 348, 350, 391, 415, 417, 418, 427, 435, 478, 492, 519, 548, 575, 584]}, "(0, 0, ζ)": {"ζ = 0": [0, 0, 0, 47, 72, 72, 77, 81, 82, 98, 120, 124, 132, 143, 146, 160, 186, 198, 205, 208, 249, 252, 257, 258, 272, 314, 326, 366, 369, 371, 378, 409, 410, 412, 413, 425, 477, 483, 520, 534, 599, 607], "ζ = 1/4*": [17, 22, 37, 43, 62, 73, 77, 81, 82, 102, 106, 121, 140, 141, 147, 160, 190, 200, 203, 206, 251, 253, 256, 257, 276, 302, 337, 360, 370, 371, 384, 401, 413, 413, 417, 425, 478, 482, 522, 531, 600, 606], "ζ = 1/2": [32, 32, 44, 44, 72, 72, 75, 75, 82, 82, 118, 118, 137, 137, 157, 157, 197, 197, 203, 203, 254, 254, 255, 255, 287, 287, 349, 349, 370, 370, 392, 392, 413, 413, 422, 422, 480, 480, 527, 527, 603, 603]}}, "density_of_states": {"bin_width_cm-1": 40, "percent_of_modes": [1, 8, 15, 11, 9, 1, 7, 9, 11, 8, 7, 3, 4, 4, 3, 0]}, "mean_frequency_cm-1": 269, "mean_frequency_by_element_cm-1": {"Ba": 118, "Lu": 134, "O": 375}, "debye_temperature_of_the_mean_frequency_K": 517, "widest_gap_cm-1": 14, "branch_groups": [{"branches": 38, "range_cm-1": [0, 492], "kinetic_energy_percent": {"O": 53, "Lu": 31, "Ba": 16}}, {"branches": 4, "range_cm-1": [506, 607], "kinetic_energy_percent": {"O": 98}}], "zero_point_energy_meV_per_atom": 50.1, "vibrational_free_energy_meV_per_atom": {"50 K": 50, "100 K": 47, "200 K": 34, "298 K": 12, "600 K": -95, "1000 K": -293}, "vibrational_entropy_J_per_K_mol_atoms": {"50 K": 2.4, "100 K": 7.6, "200 K": 17.5, "298 K": 25.4, "600 K": 41.3, "1000 K": 53.7}, "isochoric_heat_capacity_J_per_K_mol_atoms": {"50 K": 4.8, "100 K": 10.6, "200 K": 18.0, "298 K": 21.1, "600 K": 23.9, "1000 K": 24.5}, "isochoric_specific_heat_at_298_K_J_per_g_K": 0.268, "mean_on_site_force_constant_N_per_m": {"Ba": 133, "Lu": 232, "O": 143}, "rms_displacement_along_one_axis_at_298_K_Å": {"Ba": 0.078, "Lu": 0.068, "O": 0.08}, "rms_displacement_along_one_axis_at_0_K_Å": {"Ba": 0.035, "Lu": 0.03, "O": 0.056}, "rms_displacement_by_axis_at_298_K_Å": {"Ba": {"a": 0.069, "b": 0.085, "c": 0.08}, "Lu": {"a": 0.069, "b": 0.068, "c": 0.066}, "O": {"a": 0.078, "b": 0.082, "c": 0.078}}}, "structure": {"cell": {"a": 3.36, "b": 11.074, "c": 11.287}, "sites": [["Ba", "4c", 0, 0.1125, 0.25], ["Lu", "8f", 0, 0.3654, 0.0703], ["O", "4a", 0, 0, 0], ["O", "4c", 0, 0.4332, 0.25], ["O", "8f", 0, 0.2603, 0.601]], "relaxed_in": "r²SCAN", "starting_structure": "a calculated one from the Materials Project"}, "ground_state": {"method": "r²SCAN", "program": "dft", "energy_above_hull_meV_per_atom": 45, "magnetic_order": "none"}, "notes_on_the_results": {"notes": ["The zone's boundary is listed only where a wave doubles the cell. The softest mode there has 74% of its kinetic energy on Lu and 17% on Ba, and moves the atoms mostly along a. Lu moves furthest.", "The remaining notes are on the crystal's structure and ground state.", "The crystal lies 45 meV per atom above another structure of this formula, one from the Materials Project in space group Pnma."]}, "run_times": {"this_property": ["r²SCAN single point, 17 runs (14 atoms, 96 k-points): 26 to 48 s each on 4 vCPUs (AMD EPYC), summing to 10 min.", "r²SCAN single point, 46 runs (28 atoms, 48 k-points): 15 to 25 s each on 16 vCPUs (AMD EPYC), summing to 16 min.", "r²SCAN DFPT permittivity and Born charges with their ground state (14 atoms, 48 k-points, further k-points of its own for the field's response): 54 s on 4 vCPUs (Intel Xeon 6975P-C).", "phonopy, phonon spectrum and thermal properties from given force constants (14 atoms): 3 s on 4 vCPUs (AMD EPYC).", "phonopy, phonon density of states from given force constants (14 atoms): 2 s on 4 vCPUs (AMD EPYC).", "phonopy, phonon dispersion from given force constants (14 atoms): 1 s on 4 vCPUs (AMD EPYC).", "Together these used 5.0 vCPU-hours."]}}